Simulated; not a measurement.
{"molecule": "InF3(SMe2)", "what": "The cross section and rate for the ionisation of (dimethyl sulfide)trifluoroindium by electrons, with its polarisability, in the gas", "formula": "C2H6F3InS", "ligands": {"SMe2": "dimethyl sulfide"}, "about": "Each species is calculated as one molecule in vacuum, in its lowest form found. Molecules are chosen to fill series, and some have never been made.", "series": ["The ions of MF3(SMe2), in the gas", "The ions of In(SMe2)X3, in the gas", "The ions of InF3L (L neutral), in the gas"], "method": {"structure": "The lowest form found of the neutral, a singlet, from starts that the learned potential OrbMol-v2 proposed. It was relaxed in ωB97X-D3(BJ), in PySCF.", "cross_section": "The binary-encounter-Bethe (BEB) model of Kim and Rudd (Phys. Rev. A 50, 3954), a formula with no fitted constant, on the binding and kinetic energies of Hartree–Fock orbitals from PySCF 2.15.1. Those are in def2-TZVP. The level with the largest share (95%) of the orbital that ωB97X-D3(BJ)'s ion lacks is moved to ωB97M-V's vertical ionisation energy, as is any that lies above that, and the others keep Hartree–Fock's energies, which are often too deep. The rates depend strongly on those levels, so they're rougher than the peak. It's the total over all the ions that a collision gives, but leaves out excitation followed by autoionisation. Orbitals of like energies are listed together. Atoms beyond Ne have that basis uncontracted, and SBKJC core potentials, after Huo and Kim (Chem. Phys. Lett. 319, 576). Ionisation from those cores is left out.", "on_G₀W₀'s_levels": "The same sum, on ωB97X-D3(BJ)'s orbitals in that basis, with their binding energies from PySCF's G₀W₀ (density-fitted, by analytic continuation), and with no level moved. Each estimates a band of the photoelectron spectrum, without spin–orbit coupling, though beyond about 20 eV a real band often breaks up into satellites. Levels that DFT puts deeper than 40 eV only keep DFT's energies, and are marked so. A level's make-up is Löwdin's, in the free atoms' orbitals.", "dipole_and_polarisability": "ωB97M-V without its VV10 term, in PySCF, with all electrons in x2c-TZVPPall and diffuse functions. The polarisability is the electronic part alone, from the dipole in small static fields."}, "checks_against_measurements": ["On 13 measured peak cross sections of main-group molecules (etchants, CO2 and halides of Si, Ga, Ge and Sn), BEB on Hartree–Fock's levels is off by a mean of 1.54 Å² (20.6%), and it misses the limits that were set beforehand (20% in values, 50% in their differences, and 85% of those with the right sign). Its mean signed error is -9.8%, and its largest is 3.71 Å². Its differences between related molecules are 38% off, and 10 of the 11 that are clearly not zero have the right sign. On those 13, BEB on G₀W₀'s levels is off by 22.7%, and misses the limits too. On 7 more (alcohols, oxides of nitrogen and C2H2), which are too few to judge, the two are off by 12.5% and 20.6%, or 16.1% and 19.5% with a rough value for SiMe4.", "The rates, and the cross sections away from the peak, aren't checked.", "On 240 measured photoelectron bands up to 20 eV, of 50 small closed-shell molecules with no metal (matched in order), G₀W₀ is off by a mean of 0.24 eV (1.6%) and at most 1.0 eV, which passes the limit of 3% that was set beforehand. On 58 measured first bands of closed shells, many with heavy atoms, G₀W₀ is off by a mean of 0.15 eV (1.3%) and at most 0.5 eV, which passes the limit of 3% that was set beforehand. Radicals' aren't checked.", "On 16 measured polarisabilities (of hydrides, halides, three metallocenes and OsO4), ωB97M-V is off by a mean of 0.31 Å³ (3.6%), which passes the limit of 6% that was set beforehand, as do its trends. It had no case like this one, so this counts as unchecked."], "vertical_ionisation_energy_eV": {"ωB97M-V": 10.97, "PBE0-D3(BJ)": 10.74, "r²SCAN-D4": 10.44, "B2GP-PLYP-D3(BJ)": 10.98, "CCSD(T)": 11.11}, "Hartree–Fock_orbitals_[binding_eV,kinetic_eV,electrons]": [[11.9, 29.3, 2, "moved to the ionisation energy"], [13.8, 30.1, 2], [15.1, 59.4, 4], [15.1, 86.9, 2], [15.5, 82.1, 6], [16.0, 75.3, 6], [16.9, 32.6, 2], [17.2, 29.0, 2], [17.2, 60.3, 2], [17.9, 25.9, 2], [18.4, 30.7, 2], [23.7, 27.3, 2], [27.3, 35.1, 2], [28.8, 121.0, 10], [31.0, 24.6, 2], [40.5, 104.0, 6], [98.2, 89.5, 6], [145.3, 59.6, 2], [307.6, 435.9, 4], [713.3, 1013.4, 6]], "BEB_cross_section_Å²": {"12 eV": 0.115, "15 eV": 0.523, "20 eV": 2.79, "30 eV": 7.21, "50 eV": 11.9, "70 eV": 13.6, "100 eV": 14.1, "200 eV": 12.3, "500 eV": 7.84, "1000 eV": 4.93}, "its_peak": {"eV": 96, "Å²": 14.1}, "BEB_rate_coefficient_for_Maxwellian_electrons_m³_per_s": {"kT = 2 eV": {"value": 9.9e-17, "with_the_methods'_highest_and_lowest_ionisation_energies": [9.3e-17, 1.3e-16]}, "kT = 3 eV": {"value": 1.1e-15, "with_the_methods'_highest_and_lowest_ionisation_energies": [1.1e-15, 1.3e-15]}, "kT = 5 eV": {"value": 1e-14, "with_the_methods'_highest_and_lowest_ionisation_energies": [1e-14, 1.1e-14]}, "kT = 10 eV": {"value": 7e-14, "with_the_methods'_highest_and_lowest_ionisation_energies": [6.9e-14, 7.2e-14]}}, "on_G₀W₀'s_levels": {"G₀W₀_levels_[binding_eV,kinetic_eV,electrons,make-up]": [[11.2, 36.4, 2, "68% S 3p"], [13.0, 89.0, 4, "96% F 2p"], [13.2, 68.5, 4, "71% F 2p"], [13.3, 83.1, 4, "96% F 2p"], [13.8, 63.4, 2, "66% F 2p"], [14.1, 74.1, 4, "84% F 2p"], [14.5, 30.8, 2, "54% C 2p, 23% H 1s"], [15.5, 59.5, 2, "58% F 2p"], [15.8, 29.1, 2, "59% C 2p, 34% H 1s"], [16.2, 26.7, 2, "54% C 2p, 24% H 1s"], [16.9, 25.8, 4, "50% C 2p, 24% H 1s"], [21.3, 29.4, 2, "27% S 3s, 25% H 1s"], [24.3, 46.7, 2, "46% C 2s, 30% H 1s"], [25.2, 117.6, 10, "93% In 4d"], [26.8, 22.2, 2, "40% S 3s, 28% C 2s"], [34.5, 104.7, 6, "90% F 2s"], [85.7, 89.7, 6, "100% In 4p", "DFT's"], [128.8, 60.4, 2, "100% In 4s", "DFT's"], [281.5, 435.5, 4, "99% C 1s", "DFT's"], [671.9, 1012.9, 6, "100% F 1s", "DFT's"]], "BEB_cross_section_Å²": {"12 eV": 0.0701, "15 eV": 0.904, "20 eV": 3.99, "30 eV": 9.16, "50 eV": 14.4, "70 eV": 16.1, "100 eV": 16.5, "200 eV": 14.2, "500 eV": 8.96, "1000 eV": 5.61}, "its_peak": {"eV": 92, "Å²": 16.5}, "BEB_rate_coefficient_for_Maxwellian_electrons_m³_per_s": {"kT = 2 eV": 1.3e-16, "kT = 3 eV": 1.6e-15, "kT = 5 eV": 1.4e-14, "kT = 10 eV": 8.9e-14}, "agreement": "Its first level, at 11.23 eV, is 2% above ωB97M-V's vertical ionisation energy. Its peak is 17% above that on Hartree–Fock's levels, and its rate at kT = 3 eV is 40% above theirs."}, "in_ωB97M-V": {"dipole_moment_D": 6.48, "mean_polarisability_Å³": 11.5}, "atoms_in_ωB97X-D3(BJ)_Å": "In 0.000 0.000 0.000; F 0.996 1.511 -0.771; F -1.688 -0.387 -0.901; F 0.197 -0.253 1.918; C 1.100 -1.150 -2.820; S 1.455 -1.746 -1.157; C 3.061 -0.994 -0.848; H 1.230 -0.060 -2.861; H 0.054 -1.406 -3.033; H 1.765 -1.653 -3.534; H 3.804 -1.445 -1.521; H 3.326 -1.219 0.194; H 2.999 0.093 -0.994", "run_times": ["ωB97X-D3(BJ) relaxations of a neutral species, with its vibrations, and its single points in four functionals and with spin–orbit coupling, and its ions at that structure, its Hartree–Fock orbitals and its dipole in small fields, in PySCF (13 atoms): 1,030 s on 8 vCPUs (Intel Xeon).", "ωB97X-D3(BJ) single points of a neutral and its cation, with the neutral's Hartree–Fock orbitals and G0W0 levels, in PySCF (13 atoms): 195 s on 8 vCPUs (AMD EPYC)."]}